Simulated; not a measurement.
{"formula": "NaRaScSi2O7", "space_group": "P2_1/m", "property": "spin–orbit splittings at the band edges", "method": {"name": "r²SCAN with spin–orbit coupling", "program": "dft", "known_error": "In our tests on 11 semiconductors with no atom heavier than tellurium, r²SCAN's split-off energies were typically 5% under the measured ones (in Carrier and Wei, arXiv:cond-mat/0403409), while its gaps are usually too narrow, and its spin splittings have had only one test against measurement (Sakano et al., arXiv:1205.3005)."}, "notes": ["The bands, and so the gap, were made self-consistent with spin–orbit coupling, with no atom moved.", "The crystal has an inversion, which with time reversal keeps every level twofold, so no band's spins are split.", "Coordinates of k are in the reciprocal axes of the conventional cell.", "The remaining notes are on the crystal's structure and ground state.", "Nearly all the compounds of Ra from which the hull is built are copies of like elements' compounds, so a missing competing phase is likelier than usual.", "The gap in r²SCAN is typically 20 to 30% too narrow, by our tests."], "values": {"r²SCAN_gap_without_the_coupling_eV": 5.21, "r²SCAN_gap_with_the_coupling_eV": 5.21, "valence_top_at": "zone-boundary point k = (0.5, 0, 0)", "conduction_bottom_at": "Γ", "valence_spin_splitting_meV": 0, "valence_spin_splitting_coefficient_α_eV_Å": 0, "conduction_spin_splitting_meV": 0, "conduction_spin_splitting_coefficient_α_eV_Å": 0}, "structure": {"cell": {"a": 6.936, "b": 5.678, "c": 8.866, "beta": 109.44}, "sites": [["Na", "2e", 0.222, 0.25, 0.0091], ["Ra", "2e", 0.2094, 0.25, 0.5395], ["Sc", "2e", 0.7991, 0.25, 0.7354], ["Si", "2e", 0.5489, 0.25, 0.3168], ["Si", "2e", 0.8604, 0.25, 0.1564], ["O", "2e", 0.6195, 0.25, 0.1549], ["O", "2e", 0.7522, 0.25, 0.476], ["O", "2e", 0.8631, 0.25, 0.9757], ["O", "4f", 0.033, 0.51, 0.7514], ["O", "4f", 0.4143, 0.0159, 0.3079]], "relaxed_in": "r²SCAN", "starting_structure": "a guess, made by putting other elements into another crystal's structure, with its cell estimated from like compounds, by learned potentials and a fit to DFT's volumes"}, "ground_state": {"method": "r²SCAN", "program": "dft", "energy_above_hull_meV_per_atom": 1, "magnetic_order": "none"}, "notes_on_the_results": {"notes": ["Without the coupling, neither edge is a threefold level that lies clear of the other bands, so no split-off energy is given."]}, "run_times": {"this_property": ["r²SCAN+SOC single point with band energies (24 atoms, 36 k-points, with a search for the band edges over many further k-points): 11 min on 16 vCPUs (Intel Xeon)."]}}